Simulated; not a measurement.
{"material": "amorphous C₇₆H₁₄B₁₀ at 1.926 g/cm³", "family": "covalent amorphous films", "design": {"base": "C", "second": "H", "second_percent": 14, "third": "B", "third_percent": 10, "fourth": null, "fourth_percent": 0, "packing": 63}, "nominal_atomic_percent": {"B": 10.0, "C": 76.0, "H": 14.0}, "method": "One cell of this glass, which learned potentials quenched from the melt and DFT then relaxed. One cell's values scatter about the glass's. Springs hindered gas molecules from forming while it was hot, and where there is Si they also hinder any O from bonding to C or H. The density is an input. So fast a quench leaves far more dangling bonds than a real film has, and the composition may really crystallise or unmix. VASP then calculated the cells in r²SCAN+rVV10 at one k-point, without spin. A cell counts as relaxed if no force is over 0.15 eV/Å. A learned potential proposes how the ions follow a strain or a field, and directions in which it slides are pinned. That can leave one cell's modulus a fifth too high. The moduli are Voigt's averages, an upper bound. Neighbours are counted within 0.4 Å of the sum of their covalent radii but not across four-membered rings, and their means are over the atoms other than hydrogen. The mean bond length averages each kind of bond's median, and leaves out bonds to hydrogen. The formation energy is from the elements' crystals and molecules, whose runs had their own cutoff and k-meshes, with no correction. The electrons' responses are plain r²SCAN's. The spectrum is of independent electrons on a finer mesh, with the empty bands raised by HSE06's shift. The index is at 633 nm, from ε∞ in a finite field, with that spectrum's dispersion. A defect's absorption can pull a cell's index below √ε∞.", "check_against_measurements": {"summary": "Against measurements on deposited films, at their measured densities, this method's mean error, and its root-mean-square error in a change, were: Young's modulus 15% high and 31% (9 cases, and 4 with no value); index 31% high and 76% (10 cases, and 7 with no value); dielectric constant κ 4% low and 23% (13 cases, and 1 with no value). Over amorphous materials of all sorts, they were 1% high and 2% for 50 bond lengths, and 1% high and 13% for 53 coordination numbers. The index did no better than predicting no change. No formation energy or thermal conductivity was compared.", "properties": {"Young's modulus": {"bar": "missed, with an error in a change of 31%, against a bar of 22% and 143% for predicting no change", "least_change_taken_as_resolved": "37%"}, "dielectric constant κ": {"bar": "missed, with an error in a change of 23%, against a bar of 15% and 40% for predicting no change", "least_change_taken_as_resolved": "27%"}, "mean bond length": {"bar": "missed, with an error in a change of 2.7% among films, against a bar of 2% and 22% for predicting no change", "least_change_taken_as_resolved": "4%"}, "mean coordination number": {"bar": "missed, with an error in a change of 13% (15% among films), against a bar of 10% and 69% for predicting no change", "least_change_taken_as_resolved": "17%"}}, "failed": {"refractive index": "an error in a change of 76%, against a bar of 3.5% and 18% for predicting no change"}}, "atoms_in_the_cell": {"B": 11, "C": 83, "H": 15}, "density_g_per_cm3": 1.926, "youngs_modulus_gpa": 151.867, "mean_coordination": 3.096, "mean_bond_length_angstrom": 1.455, "formation_energy_ev_per_atom": 0.374, "pressure_gpa": 3.816, "bulk_modulus_gpa": 115.367, "shear_modulus_gpa": 59.295, "hse06_gap_between_levels_at_gamma_ev": 0.43, "failures": ["It gave no response to a field. The electrons didn't reach self-consistency."], "structure_from_the_learned_potential": {"cubic_cell_side_angstrom": 9.916, "positions_angstrom": {"B": [[0.546, 7.794, 7.695], [4.564, 9.619, 8.707], [3.419, 3.319, 9.075], [4.16, 8.919, 2.923], [0.606, 7.35, 0.507], [0.891, 1.785, 8.852], [8.43, 3.273, 7.94], [3.226, 9.537, 5.156], [6.415, 7.981, 4.944], [0.281, 5.446, 4.088], [4.265, 3.571, 3.231]], "C": [[7.575, 9.029, 4.671], [2.236, 1.171, 9.292], [5.683, 7.124, 3.799], [4.277, 5.367, 8.094], [1.037, 8.618, 6.466], [1.809, 1.091, 1.885], [3.356, 3.062, 4.431], [7.029, 1.223, 8.61], [4.096, 7.08, 6.42], [8.589, 6.072, 8.15], [8.309, 1.815, 8.471], [5.128, 9.898, 3.755], [8.164, 7.792, 6.566], [8.612, 8.744, 5.58], [2.732, 7.937, 9.316], [4.208, 8.393, 1.484], [7.288, 5.514, 7.91], [7.769, 6.356, 2.828], [5.846, 1.969, 8.374], [6.356, 6.336, 7.162], [7.564, 0.243, 3.828], [4.975, 6.232, 7.272], [5.528, 8.539, 0.869], [1.015, 2.813, 3.5], [2.467, 5.816, 5.225], [4.857, 2.497, 2.21], [2.146, 0.922, 0.688], [6.628, 7.116, 2.616], [2.075, 3.931, 9.472], [3.531, 8.531, 8.365], [8.707, 1.054, 3.576], [3.455, 1.831, 8.816], [4.673, 0.161, 5.039], [0.07, 8.965, 5.468], [5.683, 9.288, 9.634], [9.012, 7.253, 7.531], [2.505, 5.778, 1.219], [0.116, 0.575, 3.587], [1.632, 8.578, 3.542], [4.625, 4.106, 8.559], [8.05, 9.24, 9.768], [3.484, 5.334, 2.023], [5.867, 3.433, 8.29], [1.95, 7.223, 1.494], [3.755, 6.344, 5.158], [1.989, 3.58, 4.13], [9.026, 6.804, 2.356], [1.854, 5.187, 0.132], [8.547, 4.126, 5.471], [1.353, 7.458, 2.768], [2.897, 8.985, 3.772], [4.283, 5.15, 3.025], [8.953, 4.465, 4.076], [9.635, 5.361, 8.825], [1.341, 7.421, 8.986], [9.121, 7.557, 1.177], [7.311, 2.74, 2.537], [6.929, 9.862, 9.283], [7.692, 4.996, 3.373], [7.938, 8.199, 0.799], [1.127, 1.466, 2.962], [6.177, 1.927, 2.66], [4.657, 6.222, 4.04], [7.283, 4.151, 2.104], [9.442, 1.153, 8.86], [8.523, 2.322, 3.034], [6.682, 8.006, 1.501], [0.245, 6.592, 3.142], [0.56, 9.338, 4.187], [1.653, 4.902, 4.514], [9.369, 9.741, 9.436], [6.312, 0.7, 3.324], [3.042, 8.01, 0.821], [8.996, 3.287, 6.402], [4.616, 1.222, 8.434], [0.817, 6.01, 9.486], [3.37, 8.08, 6.976], [9.641, 3.987, 8.689], [2.387, 8.884, 6.258], [0.928, 3.304, 8.947], [6.869, 7.351, 6.324], [7.095, 4.108, 8.099], [9.583, 3.355, 3.171]], "H": [[3.676, 3.461, 5.395], [3.356, 1.979, 4.485], [1.878, 6.347, 5.968], [7.994, 4.336, 1.293], [7.726, 4.764, 5.773], [0.134, 9.633, 0.368], [9.727, 3.841, 2.188], [9.83, 2.626, 6.148], [4.993, 2.945, 1.226], [3.236, 5.634, 8.215], [6.845, 4.914, 4.051], [6.314, 4.495, 1.758], [4.137, 1.687, 2.109], [5.256, 0.743, 5.745], [9.852, 9.092, 8.687]]}}, "structure_relaxed_by_dft": {"cubic_cell_side_angstrom": 9.916, "positions_angstrom": {"B": [[0.524, 7.851, 7.691], [4.568, 9.616, 8.705], [3.418, 3.317, 9.013], [4.119, 9.007, 2.874], [0.587, 7.295, 0.494], [0.906, 1.77, 8.831], [8.447, 3.252, 7.92], [3.19, 9.563, 5.093], [6.381, 8.0, 4.949], [0.268, 5.394, 4.074], [4.264, 3.571, 3.231]], "C": [[7.549, 9.042, 4.653], [2.26, 1.135, 9.219], [5.684, 7.099, 3.82], [4.285, 5.343, 8.048], [1.027, 8.625, 6.447], [1.853, 1.083, 1.832], [3.407, 3.083, 4.454], [7.036, 1.207, 8.637], [4.085, 7.087, 6.418], [8.6, 6.082, 8.111], [8.314, 1.81, 8.511], [5.119, 9.915, 3.714], [8.138, 7.83, 6.568], [8.583, 8.767, 5.568], [2.709, 7.971, 9.32], [4.206, 8.402, 1.48], [7.298, 5.506, 7.865], [7.762, 6.311, 2.849], [5.864, 1.952, 8.361], [6.357, 6.337, 7.136], [7.558, 0.239, 3.786], [4.967, 6.214, 7.229], [5.526, 8.493, 0.87], [1.074, 2.767, 3.484], [2.46, 5.808, 5.22], [4.857, 2.518, 2.194], [2.153, 0.865, 0.633], [6.635, 7.088, 2.654], [2.096, 3.938, 9.405], [3.526, 8.541, 8.355], [8.714, 1.025, 3.518], [3.446, 1.824, 8.77], [4.662, 0.158, 5.004], [0.05, 8.973, 5.444], [5.681, 9.229, 9.615], [8.99, 7.307, 7.549], [2.543, 5.779, 1.138], [0.122, 0.538, 3.526], [1.614, 8.538, 3.532], [4.642, 4.083, 8.525], [8.035, 9.253, 9.853], [3.563, 5.409, 1.94], [5.881, 3.413, 8.252], [1.937, 7.194, 1.501], [3.732, 6.34, 5.158], [2.023, 3.566, 4.113], [9.012, 6.724, 2.333], [1.9, 5.217, 0.041], [8.585, 4.081, 5.44], [1.353, 7.406, 2.799], [2.856, 9.088, 3.708], [4.281, 5.163, 2.999], [8.979, 4.391, 4.036], [9.657, 5.36, 8.757], [1.314, 7.512, 8.974], [9.103, 7.505, 1.176], [7.343, 2.715, 2.456], [6.926, 9.833, 9.289], [7.692, 4.931, 3.357], [7.92, 8.16, 0.829], [1.175, 1.413, 2.951], [6.189, 1.93, 2.615], [4.656, 6.214, 4.032], [7.314, 4.136, 2.059], [9.443, 1.173, 8.979], [8.558, 2.281, 2.94], [6.673, 7.976, 1.528], [0.231, 6.546, 3.147], [0.541, 9.292, 4.158], [1.659, 4.893, 4.473], [9.323, 0.013, 9.841], [6.314, 0.713, 3.29], [3.02, 8.008, 0.815], [8.889, 3.148, 6.336], [4.628, 1.212, 8.438], [0.821, 6.026, 9.439], [3.371, 8.097, 6.964], [9.673, 3.992, 8.609], [2.383, 8.892, 6.214], [0.962, 3.304, 8.866], [6.835, 7.388, 6.326], [7.106, 4.103, 8.06], [9.621, 3.299, 3.117]], "H": [[3.717, 3.541, 5.403], [3.421, 1.999, 4.551], [1.874, 6.274, 6.016], [8.047, 4.352, 1.268], [7.938, 4.889, 5.782], [9.439, 0.388, 0.961], [9.809, 3.813, 2.153], [9.547, 2.31, 6.082], [4.972, 2.963, 1.197], [3.243, 5.61, 8.176], [6.849, 4.799, 4.044], [6.346, 4.481, 1.697], [4.134, 1.702, 2.108], [5.253, 0.713, 5.734], [0.252, 9.254, 9.751]]}}, "run_times": ["melt and quenches on learned NEPs in LAMMPS, and an anneal on PET-MAD-S 1.6, 6 runs (108 to 109 atoms): 5,955 to 7,376 s each on 4 vCPUs (AMD EPYC).", "r²SCAN+rVV10 relaxation in VASP, 4 runs (108 to 109 atoms): 266 to 1,025 s each on 16 vCPUs (AMD EPYC, Intel Xeon).", "r²SCAN response to a field in VASP, with no result, 3 runs: 45 to 2,729 s each on 16 vCPUs (AMD EPYC, Intel Xeon).", "r²SCAN+rVV10 elastic constants in VASP, 4 runs (108 to 109 atoms): 661 to 1,238 s each on 16 vCPUs (AMD EPYC, Intel Xeon).", "HSE06 levels in VASP, 4 runs (108 to 109 atoms): 61 to 91 s each on 16 vCPUs (AMD EPYC).", "r²SCAN optical spectrum in VASP, 4 runs (108 to 109 atoms): 264 to 448 s each on 16 vCPUs (AMD EPYC).", "r²SCAN response to a field in VASP (108 atoms): 2,246 s on 16 vCPUs (AMD EPYC).", "a step, with no result, 2 runs: 318 to 6,767 s each on 16 vCPUs (AMD EPYC, Intel Xeon)."]}